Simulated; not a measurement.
{"capacitor": "A film of wurtzite AlN (0001), 8 cation planes thick, at the polar bulk's lattice, between TiN(110) electrodes", "model": "It's a periodic stack at 0 K, which starts as one domain with abrupt, coherent interfaces, though the search may move their outermost anions. One slab of the electrode joins the film's top to the next image's bottom, which shorts the capacitor. The cell's area is 83.3 Å², each plane has 10 of the film's cations, and the electrodes are strained onto it. Unless a change is named, the film starts stoichiometric, in whole bilayers. Polarisation is counted from the flat, layered form's, so it points to the metal-polar face.", "method": "Plane-wave PAW DFT in VASP 6.6.1 at 520 eV, with 2 irreducible k-points, Gaussian smearing of 0.15 eV and no spin. For each face the learned potential PET-MAD proposed structures, from a basin-hopping search of the registry and the outermost atoms' places, at one orientation of the electrode. Where it found several low ones, they were ranked by three DFT steps each, in a film of 6 cation planes whose middle was held as in the bulk. The whole stack's atoms and its third cell vector were then relaxed in r²SCAN+rVV10, with PET-MAD proposing the steps. Every other method is a single point on that structure. A barrier is the distance from the Fermi level to the film's band edge, extrapolated to its outermost cations along the straight line of the electrostatic potential at its middle's atoms, whose slope is the field. In a polar (001) fluorite that line is fitted with a tail from each face, which falls to 31% a plane, so its field is the one that the middle would have without the faces' distortions. r²SCAN+rVV10's edges are those of a crystal that repeats the film's middle, on a Γ-centred mesh and without spin–orbit coupling. Each other method's edges are those, moved by its difference from r²SCAN+rVV10 in the bulk. r²SCAN+rVV10, PBEsol, LDA and RPBE, whose gaps are too small, are each self-consistent in the whole stack, as is TASK, whose gap is wider. The values with HSE06's edges keep r²SCAN+rVV10's potential and Fermi level in the stack. The polarisation is the Berry phase of the crystal that repeats the middle, and the displacement field adds the electrons' response to the film's field, by PBEsol's optical permittivity. A layer's offset is null where it lacks a fifth or more of the bulk's anions. A contact is a pair within 1.2 times the sum of its covalent radii, and isn't a bond where anions lie between two metals.", "known_errors": "These ideal interfaces miss our marks against measured ones, which are rough, oxidised and full of defects. Our 52 barriers with HSE06's edges are a mean of 0.6 eV (28%) off, counting three that we couldn't calculate as wholly wrong, and their changes between electrodes 0.47 eV (94%), with 71% of signs right. In GaN the Fermi level always came out too near the valence band, by up to 1.2 eV. In our own tests, HSE06 in the whole stack differed from its edges alone by a mean of 0.15 eV, and by up to 0.7 (25%). An electrode twice as thick moved two stacks' barriers by up to 0.07 eV (3%), and Quantum ESPRESSO matched VASP's PBEsol barriers to a mean of 0.01 eV (under 1%). The barriers' changes on switching also miss our mark. Eight are a mean of 0.7 eV (130%) from measured ones, which is worse than guessing no change. SrRuO₃'s screening length on BaTiO₃ is 2.1 and 3.4 times two measured ones. An electrode twice as thick moved two stacks' changes by 0.05 eV (14 and 10%). Faces of nearly the same energy can have very different barriers, and the search can miss a lower one. Between HfO₂, Hf₀.₅Zr₀.₅O₂ and ZrO₂ on one electrode, beyond the usual shift between those films, 30% of the barriers differed by over 0.25 eV (14% of their mean), and the worst by 2.5 eV, which can reverse the change on switching. So such a difference may come from the face that was found, and not from the film or electrode.", "numerical_checks": "The relaxation took 6 DFT points, and left a largest force of 0.026 eV/Å. A single point with spin ended with moments of up to 0.26 µB, on Ti, and an energy 0.029 eV a cell lower. A finer k-mesh moves PBEsol's barriers by up to 0.021 eV (0.5% of its gap), and the voltage across the film from -1.378 to -1.392 V (by 1%). Spin moves r²SCAN+rVV10's barriers by up to 0.084 eV (1.7% of its gap), and the voltage across the film from -1.460 to -1.548 V (by 6%).", "doubts": ["The electrode is strained by up to 6.0%."], "the_film's_bulk": {"lattice": "stress-free", "atoms_in_its_cell": 4, "that_cell's_r²SCAN+rVV10_edges_A": [3.101, 3.101, 4.968], "angles_deg": [90.0, 90.0, 120.0], "gaps_eV": {"r²SCAN+rVV10": 4.93, "PBEsol": 4.22, "LDA": 4.32, "RPBE": 4.34, "TASK": 6.01, "HSE06": 5.67}, "the_polar_phase's_r²SCAN+rVV10_polarisation_across_the_film_uC_per_cm2": 135.2, "its_PBEsol_optical_permittivity": 4.7}, "the_electrodes": {"crystal": "rock-salt TiN", "face": "TiN(110)", "r²SCAN+rVV10_bulk_a_b_c_A": [4.222, 4.222, 4.222], "principal_strains_to_fit_the_film_percent": [6.0, 3.9], "atomic_planes": 6, "atoms_in_its_first_plane": {"N": 6, "Ti": 6}}, "on_switching": {"about": "The downward state is the upward one inverted. Each polarity has its own lowest interfaces, so these include any change in their bonding or registry, which a real electrode may not follow. The effective screening length is ε₀ times the barrier's change over the displacement field's, and is negative where that bonding outweighs the imperfect screening.", "either_electrode": {"electron_barrier_with_the_polarisation_pointing_away_less_towards_it_eV": {"r²SCAN+rVV10": 1.46, "PBEsol": 1.38, "LDA": 1.4, "RPBE": 1.38, "TASK": 1.56, "the_methods_agree_in_sign": "yes", "PBEsol_on_a_finer_k-mesh": 1.39, "r²SCAN+rVV10_with_spin": 1.55}, "r²SCAN+rVV10_effective_screening_length_A": 0.051}}, "polarised_upwards": {"outcome": "It stays polar, with 97% of the bulk's polarisation across its middle.", "between_the_outermost_cation_planes_A": 17.35, "barriers_at_the_bottom_and_top_eV": {"HSE06's edges on r²SCAN+rVV10's line-up": {"for_electrons": [3.64, 2.18], "for_holes": [1.99, 3.45]}, "r²SCAN+rVV10": {"for_electrons": [3.54, 2.08], "for_holes": [1.34, 2.8]}, "PBEsol": {"for_electrons": [3.05, 1.67], "for_holes": [1.13, 2.51]}, "LDA": {"for_electrons": [3.16, 1.76], "for_holes": [1.11, 2.52]}, "RPBE": {"for_electrons": [3.12, 1.75], "for_holes": [1.17, 2.55]}, "TASK": {"for_electrons": [4.39, 2.83], "for_holes": [1.58, 3.14]}, "PBEsol_on_a_finer_k-mesh": {"for_electrons": [3.07, 1.68], "for_holes": [1.11, 2.5]}, "r²SCAN+rVV10_with_spin": {"for_electrons": [3.55, 2.0], "for_holes": [1.34, 2.88]}}, "upward_field_in_the_film_MV_per_cm": {"r²SCAN+rVV10": -8.4, "PBEsol": -7.9, "LDA": -8.1, "RPBE": -7.9, "TASK": -9.0}, "r²SCAN+rVV10_in_the_middle": {"upward_polarisation_of_its_structure_at_no_field_uC_per_cm2": 130.9, "upward_displacement_field_uC_per_cm2": 127.3, "strain_across_the_film_percent": -0.4}, "r²SCAN+rVV10_cation_planes_from_the_bottom": {"height_A": [0.0, 2.46, 4.94, 7.41, 9.89, 12.36, 14.84, 17.35], "cations'_offset_above_their_layer's_anions_A": [0.56, 0.55, 0.56, 0.56, 0.56, 0.56, 0.56, 0.58], "that_offset_in_the_bulk_A": [0.59, 0.59, 0.59, 0.59, 0.59, 0.59, 0.59, 0.59], "states_at_the_Fermi_level_per_eV_and_cation": [0.0044, 0.00045, 5.6e-05, 1e-05, 5.9e-05, 0.00044, 0.0038, 0.021], "cations'_mean_Bader_charge_e": [2.39, 2.4, 2.4, 2.4, 2.4, 2.4, 2.4, 2.2]}, "r²SCAN+rVV10_interfaces": {"bottom": {"outermost_cations_to_the_electrode's_first_plane_A": 2.63, "that_plane's_buckling_A": 0.43, "outermost_non-metals'_heights_beyond_those_cations_A": {"N": [0.3, 0.31, 0.42, 0.5, 0.57, 0.63, 0.66, 0.66, 0.78, 0.8]}, "contacts_from_the_film_to_the_electrode": [{"pair": "N–Ti", "per_nm2": 10.8, "shortest_and_mean_A": [1.98, 2.19]}, {"pair": "Al–Ti", "per_nm2": 16.8, "shortest_and_mean_A": [2.7, 3.04]}], "Bader_charge_of_the_electrode's_nearer_half_e_per_nm2": 4.09, "outermost_non-metals'_mean_Bader_charges_e": {"N": -2.2}, "search": "PET-MAD relaxed 192 structures, and DFT tried 4. In J/m² over the chosen one they had 0.00, 0.00, 0.06, 0.09 in r²SCAN+rVV10, roughly, and 0.00, 0.02, 0.10, 0.10 on PET-MAD."}, "top": {"outermost_cations_to_the_electrode's_first_plane_A": 2.07, "that_plane's_buckling_A": 0.38, "outermost_non-metals'_heights_beyond_those_cations_A": {"N": [-0.71, -0.71, -0.7, -0.7, -0.7, -0.65, -0.53, -0.48, -0.43, -0.17]}, "contacts_from_the_film_to_the_electrode": [{"pair": "Al–N", "per_nm2": 7.2, "shortest_and_mean_A": [1.96, 2.01]}, {"pair": "Al–Ti", "per_nm2": 20.4, "shortest_and_mean_A": [2.51, 2.9]}, {"pair": "N–Ti", "per_nm2": 3.6, "shortest_and_mean_A": [2.59, 2.63]}], "Bader_charge_of_the_electrode's_nearer_half_e_per_nm2": -4.1, "outermost_non-metals'_mean_Bader_charges_e": {"N": -2.39}, "search": "PET-MAD relaxed 192 structures, and DFT tried 4. In J/m² over the chosen one they had 0.00, 0.00, 0.01, 0.00 in r²SCAN+rVV10, roughly, and 0.00, 0.00, 0.04, 0.04 on PET-MAD."}}, "r²SCAN+rVV10_structure": {"formula": "N116Al80Ti36", "cell_A": [[0.0, 5.371, 0.0], [-15.503, 0.0, 0.0], [-1.241, -1.702, 29.186]], "only_these_atoms_are_printed": "those from 0.7 Å inside the outermost cations' planes to 3.7 Å outside", "atoms_x_y_z_A": "N -12.36 2.14 -2.81; N -7.10 0.21 -2.80; N -4.60 2.23 -2.79; N -9.96 4.18 -2.78; N -1.86 3.74 -2.78; N -14.99 0.35 -2.76; Ti -5.92 3.87 -2.64; Ti -11.07 0.48 -2.59; Ti -0.70 2.06 -2.49; Ti -3.52 0.73 -2.41; Ti -8.20 1.73 -2.38; Ti -13.60 3.91 -2.38; N -1.59 1.00 -0.80; N -15.39 3.44 -0.78; N -10.80 0.86 -0.66; N -6.16 3.62 -0.66; N -12.46 3.63 -0.63; N -4.52 0.86 -0.57; N -7.75 1.03 -0.50; N -9.22 3.53 -0.42; N -13.90 0.84 -0.31; N -3.05 3.65 -0.30; Al -15.48 5.33 -0.22; Al -10.83 2.71 -0.10; Al -6.16 0.07 -0.06; Al -4.57 2.71 -0.05; Al -9.24 5.34 -0.01; Al -1.53 2.74 0.02; Al -13.91 2.61 0.06; Al -12.37 5.36 0.07; Al -7.69 2.77 0.14; Al -3.02 0.02 0.14; N -13.94 2.65 16.65; N -9.25 0.03 16.65; N -12.33 5.25 16.70; N -15.43 5.37 16.82; N -1.60 2.74 16.87; N -6.18 0.01 16.92; Al -4.52 1.00 17.11; N -10.80 2.60 17.18; Al -9.05 3.65 17.19; Al -13.81 0.89 17.25; Al -15.47 3.53 17.25; Al -3.18 3.78 17.37; Al -7.83 0.98 17.41; Al -6.12 3.49 17.41; Al -10.80 0.62 17.48; Al -1.48 0.92 17.48; Al -12.52 3.55 17.55; N -11.03 5.09 19.28; N -8.32 1.18 19.29; N -0.77 1.25 19.30; N -13.39 3.22 19.31; N -3.23 4.69 19.31; N -5.89 3.10 19.32; Ti -14.95 5.03 19.41; Ti -1.79 3.02 19.48; Ti -9.92 3.29 19.52; Ti -7.20 4.77 19.59; Ti -12.40 1.39 19.62; Ti -4.58 1.40 19.66; Ti -7.17 2.13 20.74; Ti -2.00 0.30 20.74; Ti -4.52 4.04 20.77; N -0.65 4.01 20.79; Ti -14.88 2.26 20.79; N -5.85 0.39 20.79; N -8.52 3.97 20.80; Ti -12.37 4.09 20.80; Ti -9.73 0.47 20.81; N -3.19 2.20 20.82; N -13.64 0.46 20.83; N -11.02 2.28 20.84"}}, "run_times": ["r²SCAN+rVV10 relaxation of the film's bulk crystal in VASP (4 atoms): 126 s on 32 vCPUs (AMD EPYC).", "r²SCAN+rVV10, PBEsol, LDA, RPBE, TASK band edges of the film's bulk crystal in VASP (4 atoms): 22 s on 32 vCPUs (AMD EPYC).", "HSE06 band edges of the film's bulk crystal in VASP (4 atoms): 49 s on 32 vCPUs (AMD EPYC).", "r²SCAN+rVV10 Berry phases and PBEsol optical permittivity of the film's bulk crystal in VASP (4 atoms): 206 s on 32 vCPUs (Intel Xeon).", "r²SCAN+rVV10 relaxation of an electrode's bulk crystal in VASP (8 atoms): 752 s on 16 vCPUs (AMD EPYC).", "search for an interface's structure with the learned potential PET-MAD, 2 runs (152 atoms): 582 to 751 s each on 32 vCPUs (Intel Xeon).", "first relaxation of a capacitor with the learned potential PET-MAD, 8 runs (192 to 232 atoms): 15 to 33 s each on 8 vCPUs (AMD EPYC, Intel Xeon).", "r²SCAN+rVV10 relaxation of a capacitor in VASP, with steps from PET-MAD, 8 runs (192 to 232 atoms): 1,505 to 5,324 s each on 32 vCPUs (AMD EPYC, Intel Xeon).", "r²SCAN+rVV10 single point of a capacitor in VASP, with Bader charges by critic2 (232 atoms): 1,606 s on 32 vCPUs (AMD EPYC).", "PBEsol, LDA, RPBE single points of a capacitor in VASP (232 atoms): 1,401 s on 32 vCPUs (Intel Xeon).", "PBEsol single point of a capacitor in VASP (232 atoms): 988 s on 32 vCPUs (AMD EPYC).", "r²SCAN+rVV10 single point of a capacitor with spin in VASP (232 atoms): 2,661 s on 32 vCPUs (Intel Xeon).", "TASK single point of a capacitor in VASP (232 atoms): 1,285 s on 32 vCPUs (Intel Xeon).", "r²SCAN+rVV10 band edges and Berry phase of a crystal that repeats the film's middle in VASP (4 atoms): 55 s on 32 vCPUs (AMD EPYC)."]}